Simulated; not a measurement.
{"formula": "HgCd3Se4", "space_group": "P-43m", "property": "point defect", "of": {"defect": "Hg vacancy"}, "method": {"name": "r²SCAN+rVV10 supercell at one k-point, searched from several starting structures in PBEsol, corrected for its size, and set against HSE06's band edges", "program": "VASP 6.6.1, with our DFT code for the band edges and the permittivity, and pydefect 0.10.1 for the correction", "known_error": "This sort of defect wasn't checked systematically, but donors' levels deeper than 0.1 eV were 0.4 eV from measured ones on average, and anion vacancies' 0.6 eV, and localised holes were up to 0.8 eV too deep; formation energies were 0.5 eV off for Schottky and Frenkel pairs, nearly all in halides, and a like calculation of neutral oxygen vacancies was 0.8 eV off."}, "notes": ["Charges from +4 to −2 were calculated, in a supercell of 48 atoms whose images lie 10.6 Å apart. There, at one mean-value k-point, away from Γ, VASP relaxed 27 defect structures with PBEsol, and then, with r²SCAN+rVV10, the best at each charge that the defect held. A relaxation stops, often at its first step in the second functional, once it is predicted to gain under 4 meV more in the first or 8 meV in the second, and that gain is counted. One that runs out of steps may have up to 50 meV left. The size correction (after Kumagai and Oba) uses a static permittivity of 13.1.", "The remaining notes are on the crystal's structure and ground state.", "Without spin–orbit coupling, a narrow gap in r²SCAN+rVV10 of a compound of Sb, Te, Hg or Tl can be too wide as well as too narrow.", "With spin–orbit coupling a gap in r²SCAN+rVV10 is usually too narrow, so it needn't be nearer the real one than the gap without."], "caution": "Some of these results are doubtful; see the notes after them.", "structure": {"cell": {"a": 6.112}, "sites": [["Hg", "1a", 0, 0, 0], ["Cd", "3c", 0, 0.5, 0.5], ["Se", "4e", 0.2516, 0.2516, 0.2516]], "relaxed_in": "r²SCAN+rVV10", "starting_structure": "a calculated one from the Alexandria database"}, "values": {"host_band_gap_eV": 1.07, "stable_charges": [2, -1, -2], "transition_levels": [{"charges": "+2/-1", "above_valence_band_eV": 0.25, "below_conduction_band_eV": 0.82}, {"charges": "-1/-2", "above_valence_band_eV": 0.56, "below_conduction_band_eV": 0.5, "kind": "hole localised at the defect"}], "formation_energy_with_fermi_level_at_valence_band_top_eV": {"+4": 2.12, "+3": 1.83, "+2": 1.63, "0": 2.25, "-1": 2.38, "-2": 2.95}, "formation_energy_with_fermi_level_in_mid_gap_eV": 1.85, "growth_for_these_energies": {"favours_the_defect": "most", "chemical_potentials_from_elements_at_0_K_eV": {"Hg": -0.51}, "in_equilibrium_with": ["the phases into which the crystal would decompose, in its place", "elemental Se", "solid HgSe from the Materials Project"]}, "opposite_growth": {"chemical_potentials_from_elements_at_0_K_eV": {"Hg": 0.0}, "in_equilibrium_with": ["the phases into which the crystal would decompose, in its place", "elemental Hg"], "adds_to_formation_energy_eV": 0.51}, "unpaired_electrons": {"+2": 0, "-1": 1, "-2": 0}, "capture_of_a_carrier": {"charge_before": -1, "captures": "electron", "zero_phonon_line_eV": 0.5, "relaxation_energy_eV": 0.49, "mean_phonon_energy_meV": 11, "huang_rhys_factor": 43.3, "classical_barrier_to_nonradiative_capture_eV": 0.0, "emission_peak_if_radiative_eV": null, "emission_width_at_300_K_eV": null}}, "ground_state": {"method": "r²SCAN+rVV10", "program": "our DFT code", "energy_above_hull_meV_per_atom": 9, "magnetic_order": "none"}, "notes_on_the_results": {"notes": ["Aligned by the mean electrostatic potential, HSE06's valence-band top lies 0.26 eV below r²SCAN+rVV10's, and its conduction-band bottom 0.26 eV above r²SCAN+rVV10's, whose gap is 0.55 eV with the supercell's settings. These values leave out spin–orbit coupling, which narrows the ground state's gap by 0.11 eV. Unless it is said below, a deep level stays put while those edges move, so its depth changes by that edge's shift.", "The level (+2/−1) takes more than one electron at once (negative U), and there the charge +1 lies at most 0.50 eV higher (as −1 with free holes) and 0 lies 0.11 eV higher. At the level (−1/−2) the hole is localised on a single Se (one with 3 Cd neighbours). Its energy is taken from the orbital that it empties, in the distorted cell with that orbital filled, since r²SCAN would spread it out, and moves with the valence-band top from r²SCAN to HSE06.", "At a charge of −2, its 4 nearest Se (at first 2.66 Å away) move about 0.3 Å inwards. At a charge of +2, one Se atom nearby moves 3.3 Å, into the empty site, and then has 3 Se at 2.59 Å. At a charge of −1 the defect has the localised hole. 65% of its orbital is on one Se. The Se's 3 bonds to Cd, of 2.60 Å, lengthen by 0.08 Å. The Se moves 0.48 Å relative to those neighbours.", "At a charge of 0 it or the atoms near it can rearrange, but the best such structure that was found misses being stable by 0.11 eV where it comes nearest: one Se atom nearby moves 1.0 Å towards the site, and then has 1 Se at 2.41 Å and 2 Cd at 2.71 Å, while one other Se atom moves 1.0 Å towards the site.", "These energies put the crystal 9 meV per atom above its competing phases of other formulas, which is within the functional's error, so it is taken as level with them, which narrows the chemical potentials' range or fixes them.", "At a charge of −1 the defect can capture an electron from the conduction-band bottom, which frees 0.50 eV. The atoms then move, by 7.4 amu^½ Å in mass-weighted distance, and give 0.49 eV to phonons, so the emission peaks at 0.01 eV. Of that relaxation, 0.12 eV is the correction for the cell's size, mostly for the ions' polarisation beyond it. The motion and its forces are only those within the cell. By the forces that set off that motion, the phonons' mean energy is 11 meV, and so the Huang–Rhys factor is 43. That makes the band 0.18 eV wide at half its height in the cold, and 0.38 eV at 300 K. The two states' parabolas cross 0.00 eV up, which is the classical barrier to capture without light. Any error in HSE06's gap passes into these energies. Stiff modes rule the phonons' mean energy, so the Huang–Rhys factor is a lower bound. By these energies so much of what the capture frees goes to phonons that it would hardly give light, so its peak and width are only for information. In our tests in GaN, this method's emission peaks were 0.15 to 0.9 eV too low.", "At a charge of 0 or above, the vacancy's holes can bond the anions around it in many ways. So further starting structures brought those anions together, or moved one towards the empty site. The most promising new structures, if any, were also relaxed in r²SCAN+rVV10, and count where it finds them clearly lower. A still lower one isn't ruled out. That near the valence-band top, and at so high a charge, (+2/−1) may not lie in the gap at all, given the error of the correction for the cell's size.", "At a charge of +2 it has in effect become Se on Hg's site beside a vacancy of Se. No barrier to that change was calculated, so a plain vacancy may persist, with other levels. Only the nearest neighbours are listed, so longer bonds may be left out."]}, "run_times": {"this_property": ["Our DFT code, r²SCAN single point, 2 runs (8 atoms): 7 s (54 k-points) and 10 s (256 k-points) on 4 vCPUs (AMD EPYC).", "Our DFT code, r²SCAN single point with band energies, 2 runs (8 atoms, 5×5×5 k-mesh): 6 s (bands at 2 k-points) and 14 s (bands at 36 k-points) on 4 vCPUs (AMD EPYC).", "Our DFT code, HSE06 single point (8 atoms, 5×5×5 k-mesh): 26 s on 16 vCPUs (AMD EPYC).", "Our DFT code, r²SCAN single point with band energies (8 atoms, 5×5×5 k-mesh, bands at 4 k-points): 6 s on 4 vCPUs (Intel Xeon 6975P-C).", "Our DFT code, r²SCAN DFPT Γ-point phonons, permittivity and Born charges with their ground state (8 atoms, 256 k-points, further k-points of its own for the field's response): 2.3 min on 4 vCPUs (AMD EPYC 9R45).", "pydefect, finite-size charge corrections, 35 runs: 2 to 5 s each on 4 vCPUs (Intel Xeon), summing to 94 s.", "Its runs, timed or not, include those on the perfect crystal, and any on an element, but not those behind its hull of competing phases."]}}